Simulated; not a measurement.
{"formula": "V12WSn3", "space_group": "Pmmm", "property": "a calculation that gave no result", "of": {"calculation": "magnetocrystalline anisotropy", "settings": {"functional": "r2SCAN", "self-consistent": false}}, "method": {"name": "magnetocrystalline anisotropy, for the crystal as relaxed in r²SCAN", "program": "dft"}, "caution": "The crystal's structure or ground state is in some doubt; see the notes after the results.", "structure": {"cell": {"a": 4.915, "b": 4.926, "c": 9.818}, "sites": [["V", "2i", 0.26, 0, 0], ["V", "2j", 0.2505, 0, 0.5], ["V", "2r", 0, 0.5, 0.1178], ["V", "2r", 0, 0.5, 0.3726], ["V", "4v", 0.5, 0.2594, 0.241], ["W", "1f", 0.5, 0.5, 0], ["Sn", "1h", 0.5, 0.5, 0.5], ["Sn", "2q", 0, 0, 0.2488]], "relaxed_in": "r²SCAN", "starting_structure": "a calculated one from the Alexandria database"}, "ground_state": {"method": "r²SCAN", "program": "dft", "energy_above_hull_meV_per_atom": 32, "magnetic_order": "antiferromagnetic"}, "notes_on_the_results": {"notes": ["The anisotropy is not settled, since the spins' response to spin–orbit coupling comes out unstable. An unstable response may be the method's fault, or the calculated collinear order may be no minimum.", "The remaining notes are on the crystal's structure and ground state.", "DFT often gives a metal weak moments that the real one lacks, so this one's may not be real.", "In its magnetic order, a distortion strains the crystal by up to 0.3% and shifts atoms by up to 0.02 Å, which is averaged out in the structure that is given."]}, "run_times": {"this_calculation": ["r²SCAN single point with force-theorem magnetic anisotropy, stopped by an error, 3 runs (16 atoms, 160 k-points, spin-polarised): 4.2 to 8.3 min each on 16 vCPUs (AMD EPYC), summing to 19 min."]}}